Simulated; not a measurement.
{"formula": "La4IrSi3", "space_group": "Pmm2", "property": "a calculation that gave no result", "of": {"calculation": "magnetocrystalline anisotropy", "settings": {"functional": "r2SCAN", "self-consistent": false}}, "method": {"name": "magnetocrystalline anisotropy, for the crystal as relaxed in r²SCAN", "program": "dft"}, "notes": ["The remaining notes are on the crystal's structure and ground state.", "r²SCAN can give a metal moments that are too large, or that the real one lacks, and can choose the wrong order."], "caution": "The crystal's structure or ground state is in some doubt; see the notes after the results.", "structure": {"cell": {"a": 4.038, "b": 4.484, "c": 11.328}, "sites": [["La", "1a", 0, 0, 0], ["La", "1b", 0, 0.5, 0.4957], ["La", "1c", 0.5, 0, 0.7085], ["La", "1d", 0.5, 0.5, 0.2198], ["Ir", "1a", 0, 0, 0.2834], ["Si", "1b", 0, 0.5, 0.7886], ["Si", "1c", 0.5, 0, 0.4109], ["Si", "1d", 0.5, 0.5, 0.9172]], "relaxed_in": "r²SCAN", "starting_structure": "a calculated one from the Alexandria database"}, "ground_state": {"method": "r²SCAN", "program": "dft", "energy_above_hull_meV_per_atom": 72, "magnetic_order": "ferromagnetic", "kind_of_order_is_decided_in_this_method": false}, "notes_on_the_results": {"notes": ["The anisotropy is not settled, since the spins' response to spin–orbit coupling could not be solved.", "The remaining notes are on the crystal's structure and ground state.", "The magnetic order is undecided, since the lowest states are too close to rank with confidence."]}, "run_times": {"this_calculation": ["r²SCAN single point with force-theorem magnetic anisotropy, stopped by an error (8 atoms, 216 k-points, spin-polarised): 60 s on 16 vCPUs (AMD EPYC)."]}}